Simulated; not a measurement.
{"formula": "CuF3", "space_group": "Im-3", "property": "dielectric response", "method": {"name": "r²SCAN finite displacements for the vibrations and the Born charges, by forces and Berry phases, and HSE06 perturbation theory for the electronic permittivity, at 0 K, in its magnetic order", "program": "dft", "known_error": "In our tests of this method on magnetic insulators in which HSE06 gave a value, most of them with a U, the electronic permittivity was typically 5% from the measured one (12 crystals, whose mean errors reached 10%), and the static one typically 7% (15, many measured at room temperature, whose mean errors reached 21%)."}, "notes": ["Perturbation theory here doesn't take r²SCAN with spin, so the electronic permittivity is HSE06's, on the same structure.", "The indices and the reflectance, at normal incidence, hold well below the gap and above the vibrations, and the polarisability is by Clausius and Mossotti's relation.", "Tensors have x along a and y in the plane of a and b, and a Born tensor is that of the atom at its site's listed position, with a row for each direction of the field.", "The listed frequencies are harmonic, at Γ and transverse, with each degenerate set given once. Stability away from Γ wasn't calculated.", "The remaining notes are on the crystal's structure and ground state.", "r²SCAN can choose the wrong magnetic order, or give one to a crystal that really has none."], "caution": "The crystal's structure or ground state is in some doubt; see the notes after the results.", "values": {"static_permittivity": 6.91, "electronic_permittivity": 4.15, "ionic_permittivity": 2.77, "refractive_index": 2.04, "principal_refractive_indices": [2.036, 2.036, 2.036], "birefringence": 0.0, "reflectance_below_the_gap": 0.116, "electronic_polarisability_Å3_per_formula_unit": 5.7, "static_permittivity_tensor": [[6.91, 0, 0], [0, 6.91, 0], [0, 0, 6.91]], "electronic_permittivity_tensor": [[4.15, 0, 0], [0, 4.15, 0], [0, 0, 4.15]], "born_charges_e": [{"site": "Cu", "mean": 3.43, "tensor": [[3.43, 0.55, -0.45], [-0.45, 3.43, 0.55], [0.55, -0.45, 3.43]]}, {"site": "F", "mean": -1.14, "tensor": [[-2.55, 0, 0], [0, -0.45, -0.03], [0, 0.08, -0.43]]}], "infrared_active_frequencies_cm-1": [187, 215, 229, 268, 386, 390, 548], "permittivity_that_each_adds": [0.0, 0.11, 0.0, 0.88, 0.02, 0.08, 1.68], "other_optical_frequencies_cm-1": [112, 158, 159, 170, 208, 240, 273, 314, 473, 533, 541, 545], "highest_polar_longitudinal_frequency_cm-1": 655}, "structure": {"cell": {"a": 7.2}, "sites": [["Cu", "8c", 0.25, 0.25, 0.25], ["F", "24g", 0, 0.1943, 0.297]], "relaxed_in": "r²SCAN", "starting_structure": "a calculated one from the Open Quantum Materials Database"}, "ground_state": {"method": "r²SCAN", "program": "dft", "energy_above_hull_meV_per_atom": 12, "magnetic_order": "antiferromagnetic"}, "notes_on_the_results": {"notes": ["Of the 2.77 that the ions add to the mean permittivity, 1.68 comes from the vibration at 548 cm⁻¹ (kinetic energy 83% F and 17% Cu) and 0.88 from that at 268 cm⁻¹ (61% F and 39% Cu). The lowest vibration that adds 0.1 or more is at 215 cm⁻¹ (77% F and 23% Cu), and adds 0.11. The polar vibrations' mean frequency, weighted by what each adds and taken over inverse squares, is 364 cm⁻¹.", "The lowest optical vibration's kinetic energy is 100% F, and the highest one's 83% F and 17% Cu.", "The structure's symmetry forbids piezoelectricity.", "For comparison, the crystal was relaxed again and calculated wholly in PBEsol, with a U of 7 eV on Cu. Its volume there is 0.8% larger. Its gap on the k-mesh is then 1.46 eV. That gives a mean electronic permittivity of 7.11 and a static one of 10.1, with the lowest vibration at 106 cm⁻¹. That relaxation, and any run in PBEsol with phonons or Berry phases, count in this record's times, but not in its values.", "The remaining notes are on the crystal's structure and ground state.", "The crystal lies 12 meV per atom above another structure of this formula, one from our own calculations in space group R-3c.", "Without a U, the gap in r²SCAN of a compound with moments on an open d shell can be several times too narrow."]}, "run_times": {"this_property": ["r²SCAN finite-difference Γ-point phonons with their ground state (32 atoms, 54 k-points, spin-polarised): 3.5 min on 16 vCPUs (Intel Xeon).", "r²SCAN single point with Berry-phase polarisation, 6 runs (32 atoms, 4×4×4 k-mesh, spin-polarised): 11 to 87 s each on 16 vCPUs (Intel Xeon), summing to 6.6 min.", "HSE06 single point (32 atoms, 3×3×3 k-mesh, spin-polarised): 2.0 min on 16 vCPUs (Intel Xeon).", "HSE06 DFPT permittivity and Born charges with their ground state (32 atoms, 3×3×3 k-mesh, further k-points of its own for the field's response, spin-polarised): 9.8 min on 32 vCPUs (Intel Xeon).", "PBEsol+U single point (32 atoms, 32 k-points, spin-polarised): 11 s on 4 vCPUs (AMD EPYC).", "PBEsol+U single point (32 atoms, 5×5×5 k-mesh, spin-polarised): 8 s on 16 vCPUs (AMD EPYC).", "PBEsol+U relaxation (32 atoms, 32 k-points, spin-polarised, 4 steps): 9 s on 16 vCPUs (AMD EPYC).", "PBEsol+U single point with band energies, 2 runs (32 atoms, 5×5×5 k-mesh, spin-polarised): 12 s (bands at 16 k-points) and 12 s (bands at 10 k-points) on 16 vCPUs (AMD EPYC).", "PBEsol+U DFPT Γ-point phonons, permittivity and Born charges with their ground state (32 atoms, 54 k-points, further k-points of its own for the field's response, spin-polarised): 4.3 min on 16 vCPUs (Intel Xeon).", "Together these used 9.8 vCPU-hours."]}}